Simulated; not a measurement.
{"formula": "CsNiIrF6", "space_group": "Imma", "property": "effective masses", "method": {"name": "r²SCAN+U without spin–orbit coupling or phonons, as the bare bands' conductivity masses, averaged over each edge's carriers at 300 K", "program": "The DFT code and BoltzTraP2 26.3.1"}, "notes": ["A carrier's mass is the harmonic mean over directions.", "The distance to the next band is the least at one k-point, among the states within 0.1 eV of the edge.", "Spin–orbit coupling on its heavy atoms can change the masses markedly.", "The moments are held in their order, which a real crystal may have lost at 300 K. Another order, even of nearly the same energy, can halve or double a heavy mass.", "Values are capped at 50 mₑ. A heavier mass is only rough, and the interpolation's noise can make it far too light.", "These masses can depend strongly on the U, and with the same U two codes differed by a quarter in one of our tests. Real carriers in such a crystal may hop as small polarons, which are left out.", "Coordinates of k are in the reciprocal axes of the conventional cell.", "The remaining notes are on the crystal's structure and ground state.", "In our tests on five chlorides and bromides, the gap in r²SCAN with a U was up to 1.5 eV too narrow. We have tested no fluoride, whose gap may be several eV too narrow.", "With spin–orbit coupling a gap in r²SCAN+U is usually too narrow, so it needn't be nearer the real one than the gap without.", "r²SCAN+U can choose the wrong magnetic order, or give one to a crystal that really has none."], "caution": "Some of these results are doubtful; see the notes after them.", "structure": {"cell": {"a": 7.422, "b": 7.249, "c": 10.466}, "sites": [["Cs", "4e", 0, 0.25, 0.6069], ["Ni", "4c", 0.25, 0.25, 0.25], ["Ir", "4a", 0, 0, 0], ["F", "4e", 0, 0.25, 0.3119], ["F", "4e", 0, 0.25, 0.9152], ["F", "16j", 0.2035, 0.049, 0.1213]], "relaxed_in": "r²SCAN+U (U = 2.4 eV on Ni)", "starting_structure": "a guess, made by putting other elements into a known structure and scaling its cell"}, "values": {"electron_mass_mₑ": 2.9, "electron_masses_by_direction_mₑ": {"along b": 0.97, "along a": "over 50", "along c": "over 50"}, "electron_density_of_states_mass_mₑ": 9.6, "effective_density_of_conduction_states_at_300_K_per_cm3": 7.5e+20, "conduction_bottom_at": "Γ", "distance_to_the_next_conduction_band_of_its_spin_eV": 0.66, "hole_mass_mₑ": 6.0, "hole_masses_by_direction_mₑ": {"along b": 2.1, "along a": "over 50", "along c": "over 50"}, "hole_density_of_states_mass_mₑ": 13, "effective_density_of_valence_states_at_300_K_per_cm3": 1.2e+21, "valence_top_at": "zone-boundary point k = (0, 0, 1)", "distance_to_the_next_valence_band_of_its_spin_eV": 0.0}, "ground_state": {"method": "r²SCAN+U", "program": "dft", "energy_above_hull_meV_per_atom": 27, "magnetic_order": "antiferromagnetic"}, "notes_on_the_results": {"notes": ["Electrons, whose edge lies at Γ: 0.97 mₑ along b, 88 along a and 600 along c, with a harmonic mean of 2.88. Their density-of-states mass, with all bands and valleys, is 9.63 mₑ. At the edge's own wavevector, the next band of its spin lies 0.75 eV higher. Among the states within 0.1 eV of the edge, that vertical distance falls to about 0.66 eV.", "The valence band comes within 0.02 eV of its top at Γ too.", "Holes, whose edge lies at the zone-boundary point k = (0, 0, 1): 2.09 mₑ along b, 66 along a and over 200 along c, with a harmonic mean of 6.01. Their band comes within 0.02 eV of that edge at Γ, where the gap counts as direct. Their density-of-states mass, with all bands and valleys, is 12.9 mₑ. At the edge's own wavevector, the next band of its spin lies 0.17 eV lower. Among the states within 0.1 eV of the edge, that vertical distance falls to zero.", "The gap of these bands, 2.17 eV, is well under HSE06's, 3.79, but HSE06 can overstate the gaps of such compounds, so either may be the nearer."], "on_the_method": {"known_error": "We have no test on magnets or on bands as narrow as its holes', whose masses depend strongly on the functional and the U, and whose real carriers often hop as small polarons."}}, "run_times": {"this_property": ["r²SCAN+U single point with band energies, 5 runs (18 atoms, 5×5×5 k-mesh, spin-polarised): from 33 s (bands at 57 k-points) to 66 s (bands at 320 k-points) on 16 vCPUs, summing to 4.0 min.", "BoltzTraP2, band interpolation and Boltzmann transport (18 atoms, 14 bands, 570 irreducible k-points): 8 s on 4 vCPUs (AMD EPYC).", "Together these used 65 vCPU-minutes."]}}